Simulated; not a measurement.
{"formula": "Mn2AsTe2", "space_group": "R-3m", "property": "orbital make-up of the electronic states", "method": {"name": "r²SCAN+rVV10, with Löwdin's projections of the states", "program": "our DFT code", "known_error": "In our tests on 61 crystals, our DFT code and VASP agreed within 0.05 eV on a centre and 1 point on a share nine times in ten, but another choice of orbitals often changes a share by 10 to 60% of itself, and typically moves a centre by 0.1 eV, or by 0.3 for an early metal's d and 0.7 for a metal's p."}, "notes": ["Our DFT code projects the states on free atoms' orbitals, made orthogonal by Löwdin's method, and our own script averages over energy, so counts and shares are approximate.", "A shell's centre is the mean energy of the middle 80% of its filled states, over all its element's atoms, and its marks are the means around their 10% and 90% points. Its count includes its share of the bonds, so a formally empty shell has one too.", "Energies are from the Fermi level, and states are counted down to −12 eV, or −17 for As 4s, As 4p, Te 5s and Te 5p. A shell may have gaps between its marks, so its centre is a mean and needn't be a level. Weight in a distant band can pull a mark far out, and the centre too.", "Densities of states are of both spins, and are converged to about 5%, except beside narrow peaks and in dips. Those at the Fermi level are averaged over about 0.1 eV, so beside a steep edge they take in its tail.", "The rest of the states lies in shells that aren't named, such as most elements' outer s, or in no orbital, as between the atoms. Most metals' empty p shells aren't projected on, so their neighbours' counts and shares take in part of that weight.", "These states are calculated without spin–orbit coupling, which would split Te 5p.", "The remaining notes are on the crystal's structure and ground state.", "r²SCAN+rVV10 can give a metal moments that are too large, or that the real one lacks, and can choose the wrong order.", "r²SCAN's large moments on Mn made several metals' volumes over 5% too large in our tests."], "structure": {"cell": {"a": 3.801, "c": 27.44}, "sites": [["Mn", "6c", 0, 0, 0.3863], ["As", "3a", 0, 0, 0], ["Te", "6c", 0, 0, 0.2228]], "relaxed_in": "r²SCAN+rVV10", "starting_structure": "a calculated one from the Alexandria database"}, "values": {"filled_shells": {"Mn 3d": {"electrons_per_atom": 5.5, "centre_eV": -3.34, "lower_mark_eV": -4.6, "upper_mark_eV": -1.6}, "As 4s": {"electrons_per_atom": 1.8, "centre_eV": -11.18, "lower_mark_eV": -12.2, "upper_mark_eV": -7.1}, "As 4p": {"electrons_per_atom": 4.1, "centre_eV": -3.28, "lower_mark_eV": -5.3, "upper_mark_eV": -1.0}, "Te 5s": {"electrons_per_atom": 1.9, "centre_eV": -11.23, "lower_mark_eV": -12.2, "upper_mark_eV": -7.8}, "Te 5p": {"electrons_per_atom": 4.4, "centre_eV": -2.8, "lower_mark_eV": -5.0, "upper_mark_eV": -0.7}}, "states_at_the_fermi_level_per_eV_per_atom": 0.39, "mean_states_per_eV_per_atom_in_ranges_from_the_fermi_level": {"−1.5 to 0 eV": 0.53, "−0.3 to 0 eV": 0.43, "0 to 0.3 eV": 0.37, "0 to 1.5 eV": 0.45}, "shares_at_the_fermi_level_percent": {"Te 5p": 60, "Mn 3d": 17, "As 4p": 16, "As 4s": 1, "Te 5s": 1, "the rest": 6}, "states_at_the_fermi_level_per_eV_per_atom_of_its_element": {"Mn 3d": 0.16, "As 4s": 0.016, "As 4p": 0.3, "Te 5s": 0.006, "Te 5p": 0.58}}, "ground_state": {"method": "r²SCAN+rVV10", "program": "our DFT code", "energy_above_hull_meV_per_atom": 68, "magnetic_order": "ferromagnetic"}, "notes_on_the_results": {"notes": ["Within 1.5 eV of the Fermi level the density of states, per eV and atom and averaged over about 0.1 eV, is highest (1.10) at the upper end of that range. Within 1.5 eV of the Fermi level it is lowest (0.30) at +0.40 eV."]}, "run_times": {"this_property": ["Our DFT code, r²SCAN+rVV10 single point with density of states (5 atoms, 11×11×11 k-mesh, 20×20×20 k-mesh for the density of states, spin-polarised): 97 s on 16 vCPUs (Intel Xeon)."]}}